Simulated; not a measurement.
{"formula": "TlNiOs2O8", "space_group": "P-3", "property": "magnetic ground state among collinear orders", "method": {"name": "r²SCAN+U (U = 2.4 eV on Ni)", "program": "dft", "known_error": "On oxides and halides with a U in our tests, it told rightly whether a magnet has a net moment or is an antiferromagnet in 158 of 184, missed measured ordered moments by 0.3 μB on average, and gave an order to 10 of 11 that really have none. Its competing phases and elements may have used any of our builds. Put on one zero, their energies agreed within 0.13 meV per atom in nine of ten, but about one magnetic run in fifty ended in another state."}, "notes": ["The moments are spins alone, and a site's is that within a sphere whose radius is about 0.4 of its atom's shortest bond. That holds only a third to three quarters of a 4d or 5d ion's spin.", "A label such as O1 counts that element's sites, in the structure's order.", "The values with spin–orbit coupling rest on a further run, with no atom moved and the spins started along c. All the others leave it out.", "The polarisation is averaged over about 0.1 eV.", "The magnetic orders were compared without spin–orbit coupling, which is strong on Os, and can change which is lowest."], "caution": "Some of these results are doubtful; see the notes after them.", "values": {"magnetic_order": "ferrimagnetic", "kind_of_order_is_decided_in_this_method": true, "net_moment_μB_per_formula_unit": 1.0, "magnetisation_T": 0.063, "site_moments_μB": {"Ni": -1.58, "Os": 0.46, "O1": 0.13, "O2": 0.09}, "spin_polarisation_at_fermi_level_percent": 100, "whole_band_gap_of_the_insulating_spin_eV": 3.08, "with_spin_orbit": {"sizes_of_spin_moments_μB": {"Ni": 1.58, "Os": 0.45}, "net_spin_moment_μB_per_formula_unit": 0.93}, "without_it_on_the_same_k_points": {"sizes_of_spin_moments_μB": {"Ni": 1.58, "Os": 0.46}, "net_spin_moment_μB_per_formula_unit": 1.0}, "list_of_orders": [{"order": "the ground state's order (spins opposed in all of the Ni–Os pairs at 3.51 Å and none of the Os–Os pairs at 5.28 Å)", "energy_meV_per_magnetic_atom": -74}, {"order": "spins opposed in all of the Ni–Os pairs at 3.51 Å and all of the Os–Os pairs at 5.28 Å", "energy_meV_per_magnetic_atom": -68}, {"order": "spins opposed in 2/3 of the Ni–Os pairs at 3.51 Å and 2/3 of the Os–Os pairs at 5.28 Å", "energy_meV_per_magnetic_atom": -48}, {"order": "parallel spins", "energy_meV_per_magnetic_atom": 0}]}, "structure": {"cell": {"a": 5.257, "c": 7.775}, "sites": [["Tl", "1a", 0, 0, 0], ["Ni", "1b", 0, 0, 0.5], ["Os", "2d", "1/3", "2/3", 0.2804], ["O", "2d", "1/3", "2/3", 0.0554], ["O", "6g", 0.033, 0.325, 0.3452]], "relaxed_in": "r²SCAN+U (U = 2.4 eV on Ni)", "starting_structure": "a calculated one from the Alexandria database"}, "ground_state": {"method": "r²SCAN+U", "program": "dft", "energy_above_hull_meV_per_atom": 130}, "notes_on_the_results": {"notes": ["By their coarse meshes of k-points, the list's energies can be several meV off.", "Spins are opposed in all of the Ni–Os pairs at 3.48 Å and in none of the Os–Os pairs at 4.57 Å.", "This is the lowest state found from 15 collinear starts. The list's distances and energies, per Ni or Os atom, are from rougher runs with fewer k-points, on the structure relaxed from parallel spins. With the two compared states relaxed and with the full k-points, this state lies 75 meV per Ni or Os atom below parallel spins. The list leaves out further states, from −41 up.", "The Os ions lie on a symmetry axis and, by a rough count from the net moment, may have their d level partly filled. Uniform strains that split it led to no clearly lower state, but no run started from a Jahn–Teller distortion that alternates from ion to ion. So r²SCAN+U could have missed a gap that needs such a distortion, or an order of the orbitals or charges.", "The electrons with a U may settle in several states, and this is the lowest that a search found in this cell.", "The ground state's Fermi level lies about 0.2 eV below a gap of about 0.5 eV, with 1 hole between them for every 12 atoms. It is a half-metal, with its gap in the minority spin.", "The crystal comes out as a metal with its U, which suits insulators: a U favours moments, and an order of charges or orbitals that would open a gap can be missed."]}}